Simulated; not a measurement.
{"formula": "Ba2SiS", "space_group": "Cmcm", "property": "relaxed structure and formation energy", "method": {"name": "r²SCAN+rVV10", "program": "dft", "known_error": "On compounds with a large volume per atom in our tests, it missed measured formation enthalpies by 0.06 eV per atom and volumes by 1.7% on average. Its competing phases and elements may have used one too. Put on one zero, their energies agreed within 0.13 meV per atom in nine of ten, but about one magnetic run in fifty ended in another state."}, "notes": ["A learned potential took the relaxation's first steps, and DFT finished it. No distortion of lower symmetry was looked for, except any that an order of spins or orbitals brings, so the crystal may be unstable against one.", "The hull is built from a list of measured and predicted phases of these elements, in the same method. Most of those were relaxed by a learned potential and then loosely by DFT, which in a few left the potential's cell as it was.", "The states at the Fermi level are averaged over about 0.1 eV.", "A label such as Ba1 counts that element's sites, in the structure's order.", "The formation energy is relative to bcc Ba, diamond Si and orthorhombic S₈.", "Our list of phases has no other structure of this formula, so none was compared."], "values": {"formation_energy_eV_per_atom": -1.457, "energy_above_hull_meV_per_atom": 46, "cohesive_energy_eV_per_atom": 4.54, "band_gap_eV": 0.0, "states_at_fermi_level_per_eV_per_atom": 0.21, "unenhanced_sommerfeld_coefficient_mJ_per_K2_per_mol_of_atoms": 0.51, "density_g_per_cm3": 4.27, "volume_Å3_per_atom": 32.54, "magnetic_order": "none", "dimensions_of_bonding": 3, "is_polar": false, "nearest_neighbours_Å": {"Si–Si": 2.54, "Ba–S": 3.12}, "neighbours": {"Ba1": "1 S at 3.16 Å and 6 Si (4 at 3.36 and 2 at 3.38 Å)", "Ba2": "5 S (1 at 3.12 and 4 at 3.21 Å) and 1 Si at 4.07 Å [BaS₅ square pyramid]", "Si": "2 Si at 2.54 Å (114° apart) and 7 Ba (4 at 3.36, 2 at 3.38 and 1 at 4.07 Å)", "S": "6 Ba (1 at 3.12, 1 at 3.16 and 4 at 3.21 Å) [SBa₆ octahedron, angles 83 to 97°]"}, "shortest_distances_of_other_pairs_Å": {"Ba–Ba": 3.99}, "lowest_mixture_of_other_formulas": [{"formula": "BaS", "space_group": "Fm-3m", "share_of_atoms": 0.5, "formation_energy_eV_per_atom": -2.448, "structure_is_from": "the Materials Project"}, {"formula": "BaSi", "space_group": "Cmcm", "share_of_atoms": 0.5, "formation_energy_eV_per_atom": -0.557, "structure_is_from": "the Materials Project"}], "energy_above_that_mixture_meV_per_atom": 46}, "structure": {"cell": {"a": 4.8, "b": 25.446, "c": 4.262}, "sites": [["Ba", "4c", 0, 0.0662, 0.25], ["Ba", "4c", 0, 0.313, 0.25], ["Si", "4c", 0, 0.4729, 0.25], ["S", "4c", 0, 0.1905, 0.25]], "relaxed_in": "r²SCAN+rVV10", "before_relaxation": {"source": "a calculated one from the Alexandria database", "space_group": "Cmcm", "cell": {"a": 4.811, "b": 25.965, "c": 4.301}, "sites": [["Ba", "4c", 0, 0.0663, 0.25], ["Ba", "4c", 0, 0.3111, 0.25], ["Si", "4c", 0, 0.4734, 0.25], ["S", "4c", 0, 0.1898, 0.25]]}}, "notes_on_the_results": {"notes": ["Through its 1 S, Ba1 shares corners with 5 Ba (Ba–S–Ba 88 to 180°). Through its 5 S, Ba2 shares edges with 8 Ba, and corners with 9 Ba (Ba–S–Ba 88 to 180°). That count leaves out Si.", "The relaxed crystal is itself among the listed phases, one from Alexandria.", "No moments survive from a start with parallel spins.", "It has no gap, as the valence and conduction bands overlap, by at least 0.69 eV."]}, "run_times": {"relaxation_and_ground_state": ["The learned potential PET-MAD, first guess at the structure, which DFT may not use (8 atoms): 15 s on 4 vCPUs (AMD EPYC).", "r²SCAN+rVV10 single point, 4 runs (8 atoms): from 13 s (120 k-points, light settings) to 33 s (320 k-points) on 4 vCPUs (AMD EPYC), summing to 77 s.", "r²SCAN+rVV10 relaxation (8 atoms, 144 k-points, 5 steps): 12 s on 16 vCPUs (AMD EPYC).", "r²SCAN+rVV10 single point with band energies, 2 runs (8 atoms, 168 k-points): 12 s (bands at 152 k-points) and 24 s (bands at 512 k-points) on 16 vCPUs (AMD EPYC).", "r²SCAN+rVV10 single point with band energies, 2 runs (8 atoms, 168 k-points): 14 s (bands at 11 k-points) and 15 s (bands at 7 k-points) on 4 vCPUs.", "Together these used 21 vCPU-minutes."]}}